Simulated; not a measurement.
{"formula": "C19H15BBrNO2", "space_group": "P-1", "property": "relaxed structure and formation energy", "method": {"name": "r²SCAN+rVV10", "program": "dft", "known_error": "On molecular and organic crystals with hydrogen in our tests, none with a Hubbard U, it put 14 formation energies 0.1 eV per atom below their measured enthalpies, and made volumes 5% too small, on average. Its competing phases and elements may have used any of our builds. Put on one zero, their energies agreed within 0.13 meV per atom in nine of ten, but about one magnetic run in fifty ended in another state."}, "notes": ["The hull is built from a list of measured and predicted phases of these elements, in the same method. Most of those were relaxed by a learned potential and then loosely by DFT, which in a few left the potential's cell as it was.", "The formation energy leaves out zero-point energy, which matters with so much hydrogen.", "The cohesive energy is relative to free atoms, and not to free molecules.", "An organic compound can lie far above the hull and still keep, since its bonds change only over high barriers.", "The groups are judged by their atoms' distances, and leave out bonds to metals.", "A label such as C1 counts that element's sites, in the structure's order.", "Our list of phases has no other structure of this formula, so none was compared.", "In a crystal of molecules, the gap in r²SCAN+rVV10 was typically 35 to 45% narrower than by G₀W₀ in our tests."], "structure": {"cell": {"a": 7.051, "b": 10.887, "c": 11.513, "alpha": 108.62, "beta": 104.13, "gamma": 96.96}, "sites": [["C", "2i", 0.0017, 0.0159, 0.3394], ["C", "2i", 0.031, 0.1538, 0.1764], ["C", "2i", 0.0454, 0.3492, 0.7864], ["C", "2i", 0.0653, 0.4848, 0.8011], ["C", "2i", 0.1099, 0.8273, 0.7571], ["C", "2i", 0.1219, 0.8968, 0.676], ["C", "2i", 0.1349, 0.3125, 0.886], ["C", "2i", 0.141, -0.0009, 0.2718], ["C", "2i", 0.1745, 0.5815, 0.916], ["C", "2i", 0.1588, 0.0668, 0.1888], ["C", "2i", 0.2488, 0.4101, 0.0064], ["C", "2i", 0.2688, 0.5475, 0.0217], ["C", "2i", 0.3157, 0.3492, 0.5437], ["C", "2i", 0.3389, 0.4872, 0.5687], ["C", "2i", 0.381, 0.6426, 0.1406], ["C", "2i", 0.4087, 0.3052, 0.6368], ["C", "2i", 0.446, 0.4633, 0.2162], ["C", "2i", 0.4717, 0.6032, 0.2404], ["C", "2i", 0.4565, 0.5786, 0.6845], ["H", "2i", 0.0064, 0.4887, 0.2795], ["H", "2i", 0.0416, 0.7259, 0.3057], ["H", "2i", -0.0116, 0.9608, 0.4014], ["H", "2i", 0.0403, 0.2076, 0.1125], ["H", "2i", 0.1218, 0.2091, 0.8755], ["H", "2i", 0.2089, 0.7605, 0.7683], ["H", "2i", 0.1932, 0.6862, 0.9306], ["H", "2i", 0.2371, 0.9303, 0.2827], ["H", "2i", 0.2253, 0.2791, 0.4501], ["H", "2i", 0.2653, 0.5209, 0.4938], ["H", "2i", 0.3461, 0.2143, 0.0742], ["H", "2i", 0.3979, 0.7473, 0.1542], ["H", "2i", 0.3909, 0.1996, 0.6194], ["H", "2i", 0.4711, 0.9112, 0.0432], ["H", "2i", 0.4783, 0.684, 0.7023], ["B", "2i", 0.3112, 0.0388, 0.1089], ["O", "2i", 0.3769, 0.924, 0.0945], ["O", "2i", 0.3767, 0.1224, 0.0533], ["N", "2i", 0.3361, 0.3712, 0.1023], ["Br", "2i", 0.3087, 0.8683, 0.5802]], "relaxed_in": "r²SCAN+rVV10", "before_relaxation": {"source": "a measured one from the Crystallography Open Database", "space_group": "P-1", "cell": {"a": 7.218, "b": 11.132, "c": 11.861, "alpha": 109.4, "beta": 104.45, "gamma": 94.52}, "sites": [["C", "2i", 0.0217, 0.0297, 0.34], ["C", "2i", 0.0481, 0.1608, 0.1846], ["C", "2i", 0.0549, 0.3376, 0.7894], ["C", "2i", 0.0631, 0.469, 0.7975], ["C", "2i", 0.0862, 0.8168, 0.7492], ["C", "2i", 0.0995, 0.883, 0.6726], ["C", "2i", 0.1425, 0.3074, 0.8886], ["C", "2i", 0.1529, 0.0074, 0.2705], ["C", "2i", 0.1652, 0.5643, 0.9068], ["C", "2i", 0.1711, 0.0728, 0.1915], ["C", "2i", 0.2503, 0.4056, 0.0037], ["C", "2i", 0.2601, 0.5381, 0.0119], ["C", "2i", 0.3425, 0.3447, 0.5617], ["C", "2i", 0.3569, 0.4753, 0.5791], ["C", "2i", 0.3669, 0.6331, 0.1258], ["C", "2i", 0.4329, 0.3044, 0.6549], ["C", "2i", 0.4417, 0.4678, 0.2101], ["C", "2i", 0.4563, 0.6018, 0.2264], ["C", "2i", 0.4623, 0.5668, 0.6892], ["H", "2i", 0.0006, 0.5113, 0.2708], ["H", "2i", 0.0122, 0.7285, 0.2859], ["H", "2i", 0.0157, 0.9864, 0.3942], ["H", "2i", 0.0561, 0.2071, 0.1331], ["H", "2i", 0.132, 0.2212, 0.8813], ["H", "2i", 0.1669, 0.757, 0.7568], ["H", "2i", 0.1725, 0.6499, 0.912], ["H", "2i", 0.2316, 0.9464, 0.2773], ["H", "2i", 0.2696, 0.2833, 0.4848], ["H", "2i", 0.293, 0.4998, 0.514], ["H", "2i", 0.355, 0.178, 0.066], ["H", "2i", 0.3779, 0.7195, 0.1339], ["H", "2i", 0.4225, 0.2166, 0.6412], ["H", "2i", 0.455, 0.913, 0.058], ["H", "2i", 0.4718, 0.6537, 0.6988], ["B", "2i", 0.3175, 0.0413, 0.1128], ["O", "2i", 0.3805, 0.9277, 0.0949], ["O", "2i", 0.3822, 0.1216, 0.0596], ["N", "2i", 0.3384, 0.3733, 0.0999], ["Br", "2i", 0.2789, 0.8515, 0.5776]]}}, "values": {"formation_energy_eV_per_atom": -0.172, "energy_above_hull_meV_per_atom": 212, "cohesive_energy_eV_per_atom": 5.3, "band_gap_eV": 2.14, "gap_is_direct": true, "least_direct_gap_eV": 2.14, "density_g_per_cm3": 1.59, "volume_Å3_per_atom": 10.16, "magnetic_order": "none", "covalent_groups_of_non_metals_per_formula_unit": {"C6H6BBrO2": 1, "C13H9N": 1}, "dimensions_of_bonding": 0, "is_polar": false, "nearest_neighbours_Å": {"H–O": 0.99, "C–H": 1.08, "C–N": 1.34, "B–O": 1.36, "C–C": 1.37, "C–Br": 1.91}, "neighbours": {"C1, C2, C3, C4, C5, C7, C8, C9, C13, C14, C15, C16 and C19": "1 H at 1.08 to 1.09 Å and 2 C at 1.37 to 1.42 Å (C–C–C 118 to 122°)", "C6": "2 C at 1.39 Å (122° apart) and 1 Br at 1.91 Å", "C10": "2 C at 1.40 Å (117° apart) and 1 B at 1.57 Å", "C11 and C17": "1 N at 1.34 Å and 2 C at 1.42 to 1.44 Å", "C12 and C18": "3 C at 1.39 to 1.44 Å", "H1, H2, H3, H4, H5, H6, H7, H8, H9, H10, H12, H13 and H15": "1 C at 1.08 to 1.09 Å", "H11": "1 O at 1.01 Å, facing 1 N at 1.65 Å (O–H···N 169°)", "H14": "1 O at 0.99 Å, facing 1 O at 1.71 Å (O–H···O 176°)", "B": "2 O at 1.36 and 1.37 Å (120° apart) and 1 C at 1.57 Å", "O1 and O2": "1 H at 0.99 to 1.01 Å and 1 B at 1.36 to 1.37 Å", "N": "2 C at 1.34 Å (119° apart)", "Br": "1 C at 1.91 Å"}, "lowest_mixture_of_other_formulas": [{"formula": "C", "share_of_atoms": 0.423}, {"formula": "CH4", "space_group": "I-43m", "share_of_atoms": 0.321, "formation_energy_eV_per_atom": -0.258, "structure_is_from": "the Materials Project"}, {"formula": "NH4Br", "space_group": "P-43m", "share_of_atoms": 0.154, "formation_energy_eV_per_atom": -0.6, "structure_is_from": "the Materials Project"}, {"formula": "HBO2", "space_group": "P2_1/c", "share_of_atoms": 0.103, "formation_energy_eV_per_atom": -2.038, "structure_is_from": "the Materials Project"}], "energy_above_that_mixture_meV_per_atom": 212}, "measured": ["The calculation began from the structure of COD 4511588 (Crystal Growth & Design, 2014, doi:10.1021/cg500750p)."], "notes_on_the_results": {"notes": ["DFT reaches this structure both by itself and after a learned potential has taken the relaxation's first steps. No distortion of lower symmetry was looked for, except any that an order of spins or orbitals brings, so the crystal may be unstable against one.", "Its volume ends 7% smaller than in the measured structure from which it began. The calculation leaves out thermal and zero-point expansion.", "The strongest bonds, judged by their lengths, form separate C₁₃H₉N and C₆H₆BO₂Br groups, and the shortest contact between those is H–N at 1.65 Å. Between atoms other than H it is O–N at 2.65 Å.", "The formation energy is relative to graphite, H₂ molecules, α-rhombohedral B, O₂ molecules, N₂ molecules and solid Br₂.", "No moments survive from a start with parallel spins.", "The band gap is direct, at the zone-boundary point k = (0.5, −0.5, 0). The conduction bands are as low at the zone-boundary point k = (0.5, 0, 0), to within 0.01 eV. Here k is in the reciprocal axes of the conventional cell."]}, "run_times": {"relaxation_and_ground_state": ["The learned potential PET-MAD, first guess at the structure, which DFT may not use (78 atoms): 74 s on 4 vCPUs (AMD EPYC).", "r²SCAN+rVV10 single point, 2 runs (78 atoms, 12 k-points, spin-polarised): 18 to 28 s each on 16 vCPUs (Intel Xeon).", "r²SCAN+rVV10 relaxation, 4 runs (78 atoms): from 19 s (12 k-points, 2 steps) to 52 s (60 k-points, 2 steps) on 16 vCPUs, summing to 2.5 min.", "r²SCAN+rVV10 single point with band energies, 2 runs (78 atoms, 12 k-points): 43 s (bands at 29 k-points) and 66 s (bands at 67 k-points) on 16 vCPUs (Intel Xeon).", "Together these used 87 vCPU-minutes."]}}